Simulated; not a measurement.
{"formula": "MgNi4Sn6", "space_group": "I-42m", "property": "electric field gradients and quadrupole couplings", "method": {"name": "r²SCAN", "program": "our DFT code", "known_error": "In our tests on 74 crystals, 83 quadrupole couplings of various elements lay typically 10% from the measured ones, and within 25% four times in five, though small ones can be far off."}, "notes": ["The gradients are for atoms at rest. Vzz is the tensor's principal value of largest size. A coupling is the size of eQVzz/h, for the isotope's tabulated quadrupole moment Q (Stone, IAEA, INDC(NDS)-0833, 2021). A site's number counts its element's sites in the structure's order.", "Spin–orbit coupling is left out, which can move the gradients at and beside Sn. In our tests it moved some heavy elements' by next to nothing, and Bi's in Bi₂Se₃ by over half.", "The gradient at Ni is less sure than the known error says. In our repeats of gradients over 0.3 × 10²¹ V/m² that passed our other checks, our DFT code's and VASP's sizes differed by over a quarter at 17 of 48 sites of Ni and 12 of 44 of Ir, against 4% of all others.", "The remaining notes are on the crystal's structure and ground state.", "r²SCAN puts grey tin, the reference for Sn, about 0.1 eV per atom too far below white tin, the metal (against the real difference in Mehl et al., arXiv:2010.07168). So a metal's formation energy can be about 0.1 eV too high for each Sn atom, as our fit to measured intermetallics also finds, with a wide scatter. That changes its energy above the hull only where elemental Sn is a competing phase."], "caution": "Some of these results are doubtful; see the notes after them.", "structure": {"cell": {"a": 6.72, "c": 9.294}, "sites": [["Mg", "2a", 0, 0, 0], ["Ni", "8i", 0.1834, 0.1834, 0.433], ["Sn", "4c", 0, 0.5, 0], ["Sn", "8i", 0.1604, 0.1604, 0.7145]], "relaxed_in": "r²SCAN", "starting_structure": "a calculated one from the Open Quantum Materials Database"}, "values": {"sites": {"Mg": {"Vzz_1e21_V_per_m2": -0.01}, "Ni": {"Vzz_1e21_V_per_m2": -1.62, "asymmetry": 0.79, "isotope": "61Ni", "quadrupole_coupling_size_MHz": 6.33, "highest_NQR_line_MHz": 3.48}, "Sn1": {"Vzz_1e21_V_per_m2": 20.8, "asymmetry": 0.66}, "Sn2": {"Vzz_1e21_V_per_m2": -17.9, "asymmetry": 0.42}}}, "ground_state": {"method": "r²SCAN", "program": "our DFT code", "energy_above_hull_meV_per_atom": 89, "magnetic_order": "none"}, "notes_on_the_results": {"notes": ["At Ni, Sn1 and Sn2, a coarser mesh of k-points may change the gradient by up to a quarter, or by 0.04 × 10²¹ V/m² where it is small.", "At Mg the asymmetry comes out as 0.00, with Vzz along c, and 25Mg's coupling and highest NQR line as 0.055 and 0.016 MHz. Only Vzz is given as a value, and it shows only that the gradient is near zero, since in a metal so small a one may be mostly the k-mesh's noise."]}, "run_times": {"this_property": ["Our DFT code, r²SCAN single point with electric field gradients (11 atoms, 10×10×10 k-mesh): 18 s on 16 vCPUs (AMD EPYC).", "Our DFT code, r²SCAN single point with electric field gradients (11 atoms, 432 k-points): 32 s on 4 vCPUs (AMD EPYC).", "Together these used 6.9 vCPU-minutes."]}}